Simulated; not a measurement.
{"formula": "Mg3Rh5", "space_group": "Cmmm", "property": "magnetic moments under pressure", "method": {"name": "r²SCAN, from cells of slightly less and more volume with the shape and atoms relaxed, at 0 K", "program": "dft", "known_error": "In our tests of r²SCAN on three strongly magnetic metals, the net moment's fall with pressure was within 12% of the measured one in two of them, but three times too small in YFe₂, and in 29 crystals whose d ln m/d ln V was 1 or more, another meta-GGA found no magnetic order in half, and typically differed by a factor of two in the rest."}, "caution": "The crystal's structure or ground state is in some doubt; see the notes after the results.", "structure": {"cell": {"a": 6.115, "b": 8.691, "c": 4.364}, "sites": [["Mg", "2a", 0, 0, 0], ["Mg", "4j", 0, 0.2511, 0.5], ["Rh", "2b", 0.5, 0, 0], ["Rh", "4e", 0.25, 0.25, 0], ["Rh", "4h", 0.254, 0, 0.5]], "relaxed_in": "r²SCAN", "starting_structure": "a calculated one from the Alexandria database"}, "values": {"log_moment_slope_with_log_volume": 9.02, "hydrostatic_bulk_modulus_GPa": 152}, "ground_state": {"method": "r²SCAN", "program": "dft", "energy_above_hull_meV_per_atom": 75, "magnetic_order": "antiferromagnetic", "kind_of_order_is_decided_in_this_method": false}, "notes_on_the_results": {"notes": ["With 2% less and more volume (steps of 0.02 in ln V), and the shape and atoms relaxed, in the same magnetic order, the pressure changes by +3.19 and −2.88 GPa, which is a bulk modulus of 152 GPa. Each 1% of volume changes a by 0.31%, b by 0.35% and c by 0.35%.", "The integral of the spin density's size, which is 0.17 μB per atom, changes by −17.45% when squeezed and by +18.61% when stretched, so d ln m/d ln V is 9.02.", "The remaining notes are on the crystal's structure and ground state.", "The magnetic order is undecided, since the lowest states are too close to rank with confidence. DFT often gives a metal weak moments that the real one lacks, so this one's may not be real.", "In its magnetic order, a distortion strains the crystal by up to 0.2%, which is averaged out in the structure that is given.", "The ground state leaves out spin–orbit coupling, which is strong on Rh, and can change or remove the moments, and with them the order and any gap."]}, "run_times": {"this_property": ["r²SCAN relaxation in a fixed cell, 9 runs (16 atoms, 392 k-points, spin-polarised): from 34 s (1 step) to 2.0 min (3 steps) on 16 vCPUs, summing to 11 min."]}}